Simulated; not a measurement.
{"material": "amorphous Pr₀.₇Zr₀.₃O₁N₀.₄₃ on GaN", "family": "amorphous insulators on GaN and silicon carbide", "design": {"channel": "GaN", "host": "Pr", "guest": "Zr", "share": 0.3, "nitrogen": 0.3}, "what": "one periodic stack of amorphous Pr₀.₇Zr₀.₃O₁N₀.₄₃ and GaN(0001), with two interfaces", "formula": "Ga120Pr28Zr12H18N140O45", "method": "Quenched from the melt with the learned potential PET-MAD, and partly relaxed in r²SCAN (our DFT code) with the channel's inner planes held. The barriers use this stack's line-up, HSE06 edges for the channel, and dielectric-dependent PBE0 edges for the vibrating glass. The channel is two mirrored halves, whose backs are capped with hydrogen and face each other across a gap.", "check_against_measurements": {"summary": "Barriers for holes were compared with 18 photoemission values from three groups, mostly of simple oxides on GaN. A change of insulator within one group's values was 0.63 eV off, against 1.03 eV for predicting no change, but among the metal oxides alone it was hardly better than predicting no change. Barriers for electrons failed the same check (1.6 eV off, no better than no change), and oxynitrides, the interface's own dipole and the other properties are unchecked.", "properties": {"barrier for holes": {"bar": "missed, with an error in a change of 0.63 eV, where 0.5 was allowed and predicting no change gives 1.03", "least_change_taken_as_resolved": "0.65 eV"}}, "failed": {"barrier for electrons": "an error in a change of 1.63 eV, against a bar of 0.50 and 1.60 for predicting no change"}}, "known_limit": "Against 12 measured cases on GaN and SiC, ten of this method's conduction edges were within about 0.8 eV, as often high as low. MgO's was about 3 eV too low, and that of an oxide of Al and Ti 1.5 eV too high. So a change in the barrier for electrons between insulators was no better than predicting none. Where our DFT code holds a lanthanide's 4f shell in the core, it uses pslibrary's PAW files with an added f projector. That projector was set by agreement with VASP, so a repeat in VASP isn't wholly independent.", "caveats": ["The learned potential treated Pr as La. DFT has Pr with its 4f shell in the core, so the edges leave out any 4f levels.", "By our own rule, a cell is partly crystallised if its cations' strongest Bragg peak is over half a perfect crystal's. Glassy ones have 0.15 to 0.4 of it, and some lie between.", "The hybrid's gaps of these glasses can miss those of real films by about 2 eV either way. Silica's is 9.9 eV against a measured 8.9 (Afanas'ev and Stesmans, 2000), and MgO's barriers on GaN are 2.3 eV for holes and 0.1 for electrons, against a measured 1.2 and 2.8 (Supardan and colleagues, 2019)."], "quench_ps": 13.8, "partly_crystallised": false, "strongest_bragg_peak_of_the_cations": 0.241, "barriers_ev": {"electrons": 1.22, "holes": -0.884}, "r2scan_gap_at_one_k_point_ev": 1.051, "largest_force_left_ev_angstrom": 0.506, "structure_from_learned_potential": {"lattice_angstrom": [[9.567, 5.524, 0.0], [-9.567, 5.524, 0.0], [0.0, 0.0, 47.72]], "sites_fractional": [["Ga", 0.0043, 0.5037, 0.5869], ["Ga", 0.1617, 0.827, 0.5792], ["Ga", 0.004, 0.9968, 0.5925], ["Ga", 0.1624, 0.3261, 0.5897], ["Ga", 0.3411, 0.6725, 0.589], ["Ga", 0.3393, 0.1674, 0.5867], ["Ga", 0.5152, 0.4985, 0.5884], ["Ga", 0.6706, 0.8409, 0.5911], ["Ga", 0.4999, 0.0052, 0.5816], ["Ga", 0.6607, 0.3503, 0.588], ["Ga", 0.8121, 0.6438, 0.5883], ["Ga", 0.8322, 0.1778, 0.5897], ["N", 0.1741, 0.6667, 0.5733], ["N", 0.3289, 0.9952, 0.5729], ["N", 0.1665, 0.161, 0.5757], ["N", 0.338, 0.4993, 0.5783], ["N", 0.5054, 0.8399, 0.575], ["N", 0.4943, 0.3315, 0.5712], ["N", 0.6661, 0.6775, 0.574], ["N", 0.8387, 0.0078, 0.5779], ["N", 0.6634, 0.1766, 0.5756], ["N", 0.8387, 0.4976, 0.5724], ["N", 0.9897, 0.8223, 0.5769], ["N", 0.0027, 0.3357, 0.5748], ["Ga", 0.1674, 0.664, 0.5322], ["Ga", 0.3337, 0.0015, 0.5313], ["Ga", 0.1661, 0.166, 0.5343], ["Ga", 0.3342, 0.4987, 0.535], ["Ga", 0.5013, 0.8324, 0.5332], ["Ga", 0.4999, 0.3338, 0.5319], ["Ga", 0.6661, 0.6682, 0.5335], ["Ga", 0.8341, 0.0009, 0.5353], ["Ga", 0.6688, 0.1705, 0.5333], ["Ga", 0.8341, 0.4998, 0.5326], ["Ga", 0.9953, 0.8323, 0.5335], ["Ga", 0.0005, 0.3333, 0.5338], ["N", 0.0, 0.5, 0.5201], ["N", 0.1667, 0.8333, 0.5201], ["N", 0.0, 0.0, 0.5201], ["N", 0.1667, 0.3333, 0.5201], ["N", 0.3333, 0.6667, 0.5201], ["N", 0.3333, 0.1667, 0.5201], ["N", 0.5, 0.5, 0.5201], ["N", 0.6667, 0.8333, 0.5201], ["N", 0.5, 0.0, 0.5201], ["N", 0.6667, 0.3333, 0.5201], ["N", 0.8333, 0.6667, 0.5201], ["N", 0.8333, 0.1667, 0.5201], ["Ga", 0.0, 0.5, 0.4791], ["Ga", 0.1667, 0.8333, 0.4791], ["Ga", 0.0, 0.0, 0.4791], ["Ga", 0.1667, 0.3333, 0.4791], ["Ga", 0.3333, 0.6667, 0.4791], ["Ga", 0.3333, 0.1667, 0.4791], ["Ga", 0.5, 0.5, 0.4791], ["Ga", 0.6667, 0.8333, 0.4791], ["Ga", 0.5, 0.0, 0.4791], ["Ga", 0.6667, 0.3333, 0.4791], ["Ga", 0.8333, 0.6667, 0.4791], ["Ga", 0.8333, 0.1667, 0.4791], ["N", 0.1667, 0.6667, 0.4657], ["N", 0.3333, 1.0, 0.4657], ["N", 0.1667, 0.1667, 0.4657], ["N", 0.3333, 0.5, 0.4657], ["N", 0.5, 0.8333, 0.4657], ["N", 0.5, 0.3333, 0.4657], ["N", 0.6667, 0.6667, 0.4657], ["N", 0.8333, 1.0, 0.4657], ["N", 0.6667, 0.1667, 0.4657], ["N", 0.8333, 0.5, 0.4657], ["N", 0.0, 0.8333, 0.4657], ["N", 1.0, 0.3333, 0.4657], ["Ga", 0.1667, 0.6667, 0.4247], ["Ga", 0.3333, 1.0, 0.4247], ["Ga", 0.1667, 0.1667, 0.4247], ["Ga", 0.3333, 0.5, 0.4247], ["Ga", 0.5, 0.8333, 0.4247], ["Ga", 0.5, 0.3333, 0.4247], ["Ga", 0.6667, 0.6667, 0.4247], ["Ga", 0.8333, 1.0, 0.4247], ["Ga", 0.6667, 0.1667, 0.4247], ["Ga", 0.8333, 0.5, 0.4247], ["Ga", 0.0, 0.8333, 0.4247], ["Ga", 1.0, 0.3333, 0.4247], ["N", 0.0, 0.5, 0.4113], ["N", 0.1667, 0.8333, 0.4113], ["N", 0.0, 0.0, 0.4113], ["N", 0.1667, 0.3333, 0.4113], ["N", 0.3333, 0.6667, 0.4113], ["N", 0.3333, 0.1667, 0.4113], ["N", 0.5, 0.5, 0.4113], ["N", 0.6667, 0.8333, 0.4113], ["N", 0.5, 0.0, 0.4113], ["N", 0.6667, 0.3333, 0.4113], ["N", 0.8333, 0.6667, 0.4113], ["N", 0.8333, 0.1667, 0.4113], ["Ga", 0.0, 0.5, 0.3703], ["Ga", 0.1667, 0.8333, 0.3703], ["Ga", 0.0, 0.0, 0.3703], ["Ga", 0.1667, 0.3333, 0.3703], ["Ga", 0.3333, 0.6667, 0.3703], ["Ga", 0.3333, 0.1667, 0.3703], ["Ga", 0.5, 0.5, 0.3703], ["Ga", 0.6667, 0.8333, 0.3703], ["Ga", 0.5, 0.0, 0.3703], ["Ga", 0.6667, 0.3333, 0.3703], ["Ga", 0.8333, 0.6667, 0.3703], ["Ga", 0.8333, 0.1667, 0.3703], ["N", 0.1667, 0.6667, 0.3568], ["N", 0.3333, 1.0, 0.3568], ["N", 0.1667, 0.1667, 0.3568], ["N", 0.3333, 0.5, 0.3568], ["N", 0.5, 0.8333, 0.3568], ["N", 0.5, 0.3333, 0.3568], ["N", 0.6667, 0.6667, 0.3568], ["N", 0.8333, 1.0, 0.3568], ["N", 0.6667, 0.1667, 0.3568], ["N", 0.8333, 0.5, 0.3568], ["N", 0.0, 0.8333, 0.3568], ["N", 1.0, 0.3333, 0.3568], ["H", 0.3333, 1.0, 0.3355], ["H", 0.1667, 0.1667, 0.3355], ["H", 0.3333, 0.5, 0.3355], ["H", 0.5, 0.8333, 0.3355], ["H", 0.6667, 0.6667, 0.3355], ["H", 0.6667, 0.1667, 0.3355], ["H", 0.8333, 0.5, 0.3355], ["H", 0.0, 0.8333, 0.3355], ["H", 1.0, 0.3333, 0.3355], ["Ga", 0.0023, 0.4969, 0.0115], ["Ga", 0.172, 0.8326, 0.9944], ["Ga", 0.9996, 0.0057, 0.9969], ["Ga", 0.162, 0.3418, 0.9989], ["Ga", 0.3347, 0.6639, 0.0062], ["Ga", 0.3247, 0.1663, 0.9948], ["Ga", 0.5086, 0.4971, 0.9977], ["Ga", 0.6637, 0.8222, 0.0001], ["Ga", 0.5027, 0.0036, 0.997], ["Ga", 0.6775, 0.3368, 0.9986], ["Ga", 0.8414, 0.6741, 0.0015], ["Ga", 0.8272, 0.1608, 0.0088], ["N", 0.1694, 0.6669, 0.0145], ["N", 0.333, 0.0007, 0.0109], ["N", 0.1631, 0.1735, 0.012], ["N", 0.3399, 0.4989, 0.0128], ["N", 0.501, 0.8333, 0.0128], ["N", 0.5028, 0.3284, 0.0112], ["N", 0.6693, 0.6618, 0.0143], ["N", 0.8283, 0.9938, 0.0134], ["N", 0.6642, 0.1667, 0.0144], ["N", 0.838, 0.5047, 0.0148], ["N", 0.0098, 0.8418, 0.0117], ["N", 0.9947, 0.3264, 0.0165], ["Ga", 0.1693, 0.6711, 0.0563], ["Ga", 0.333, 0.001, 0.0523], ["Ga", 0.167, 0.1668, 0.0531], ["Ga", 0.3349, 0.4981, 0.0547], ["Ga", 0.5021, 0.8359, 0.0547], ["Ga", 0.4989, 0.3314, 0.0529], ["Ga", 0.6661, 0.6651, 0.0548], ["Ga", 0.8337, 0.9967, 0.0552], ["Ga", 0.6635, 0.1666, 0.0554], ["Ga", 0.83, 0.5002, 0.056], ["Ga", 0.003, 0.8357, 0.0533], ["Ga", 0.0011, 0.3311, 0.0575], ["N", 0.0, 0.5, 0.0678], ["N", 0.1667, 0.8333, 0.0678], ["N", 0.0, 0.0, 0.0678], ["N", 0.1667, 0.3333, 0.0678], ["N", 0.3333, 0.6667, 0.0678], ["N", 0.3333, 0.1667, 0.0678], ["N", 0.5, 0.5, 0.0678], ["N", 0.6667, 0.8333, 0.0678], ["N", 0.5, 0.0, 0.0678], ["N", 0.6667, 0.3333, 0.0678], ["N", 0.8333, 0.6667, 0.0678], ["N", 0.8333, 0.1667, 0.0678], ["Ga", 0.0, 0.5, 0.1088], ["Ga", 0.1667, 0.8333, 0.1088], ["Ga", 0.0, 0.0, 0.1088], ["Ga", 0.1667, 0.3333, 0.1088], ["Ga", 0.3333, 0.6667, 0.1088], ["Ga", 0.3333, 0.1667, 0.1088], ["Ga", 0.5, 0.5, 0.1088], ["Ga", 0.6667, 0.8333, 0.1088], ["Ga", 0.5, 0.0, 0.1088], ["Ga", 0.6667, 0.3333, 0.1088], ["Ga", 0.8333, 0.6667, 0.1088], ["Ga", 0.8333, 0.1667, 0.1088], ["N", 0.1667, 0.6667, 0.1223], ["N", 0.3333, 1.0, 0.1223], ["N", 0.1667, 0.1667, 0.1223], ["N", 0.3333, 0.5, 0.1223], ["N", 0.5, 0.8333, 0.1223], ["N", 0.5, 0.3333, 0.1223], ["N", 0.6667, 0.6667, 0.1223], ["N", 0.8333, 1.0, 0.1223], ["N", 0.6667, 0.1667, 0.1223], ["N", 0.8333, 0.5, 0.1223], ["N", 0.0, 0.8333, 0.1223], ["N", 1.0, 0.3333, 0.1223], ["Ga", 0.1667, 0.6667, 0.1633], ["Ga", 0.3333, 1.0, 0.1633], ["Ga", 0.1667, 0.1667, 0.1633], ["Ga", 0.3333, 0.5, 0.1633], ["Ga", 0.5, 0.8333, 0.1633], ["Ga", 0.5, 0.3333, 0.1633], ["Ga", 0.6667, 0.6667, 0.1633], ["Ga", 0.8333, 1.0, 0.1633], ["Ga", 0.6667, 0.1667, 0.1633], ["Ga", 0.8333, 0.5, 0.1633], ["Ga", 0.0, 0.8333, 0.1633], ["Ga", 1.0, 0.3333, 0.1633], ["N", 0.0, 0.5, 0.1767], ["N", 0.1667, 0.8333, 0.1767], ["N", 0.0, 0.0, 0.1767], ["N", 0.1667, 0.3333, 0.1767], ["N", 0.3333, 0.6667, 0.1767], ["N", 0.3333, 0.1667, 0.1767], ["N", 0.5, 0.5, 0.1767], ["N", 0.6667, 0.8333, 0.1767], ["N", 0.5, 0.0, 0.1767], ["N", 0.6667, 0.3333, 0.1767], ["N", 0.8333, 0.6667, 0.1767], ["N", 0.8333, 0.1667, 0.1767], ["Ga", 0.0, 0.5, 0.2177], ["Ga", 0.1667, 0.8333, 0.2177], ["Ga", 0.0, 0.0, 0.2177], ["Ga", 0.1667, 0.3333, 0.2177], ["Ga", 0.3333, 0.6667, 0.2177], ["Ga", 0.3333, 0.1667, 0.2177], ["Ga", 0.5, 0.5, 0.2177], ["Ga", 0.6667, 0.8333, 0.2177], ["Ga", 0.5, 0.0, 0.2177], ["Ga", 0.6667, 0.3333, 0.2177], ["Ga", 0.8333, 0.6667, 0.2177], ["Ga", 0.8333, 0.1667, 0.2177], ["N", 0.1667, 0.6667, 0.2311], ["N", 0.3333, 1.0, 0.2311], ["N", 0.1667, 0.1667, 0.2311], ["N", 0.3333, 0.5, 0.2311], ["N", 0.5, 0.8333, 0.2311], ["N", 0.5, 0.3333, 0.2311], ["N", 0.6667, 0.6667, 0.2311], ["N", 0.8333, 1.0, 0.2311], ["N", 0.6667, 0.1667, 0.2311], ["N", 0.8333, 0.5, 0.2311], ["N", 0.0, 0.8333, 0.2311], ["N", 1.0, 0.3333, 0.2311], ["H", 0.3333, 1.0, 0.2525], ["H", 0.1667, 0.1667, 0.2525], ["H", 0.3333, 0.5, 0.2525], ["H", 0.5, 0.8333, 0.2525], ["H", 0.6667, 0.6667, 0.2525], ["H", 0.6667, 0.1667, 0.2525], ["H", 0.8333, 0.5, 0.2525], ["H", 0.0, 0.8333, 0.2525], ["H", 1.0, 0.3333, 0.2525], ["N", 0.073, 0.5827, 0.6816], ["N", 0.5404, 0.0463, 0.8156], ["Pr", 0.4003, 0.4653, 0.7115], ["Pr", 0.8628, 0.6615, 0.7173], ["O", 0.3276, 0.5321, 0.8753], ["Pr", 0.4333, 0.3942, 0.8636], ["O", 0.7384, 0.3537, 0.9622], ["O", 0.6667, 0.9802, 0.6834], ["N", 0.6555, 0.1066, 0.7432], ["N", 0.4195, 0.7066, 0.6904], ["O", 0.7821, 0.3992, 0.7121], ["Zr", 0.0042, 0.447, 0.7118], ["O", 0.5206, 0.4144, 0.8167], ["N", 0.3986, 0.4539, 0.6631], ["Pr", 0.2582, 0.7681, 0.7161], ["O", 0.0976, 0.1625, 0.9049], ["O", 0.813, 0.2073, 0.6271], ["N", 0.6677, 0.4978, 0.6149], ["O", 0.3988, 0.1699, 0.6221], ["N", 0.679, 0.9377, 0.8587], ["Zr", 0.7287, 0.3313, 0.7542], ["Pr", 0.9342, 0.1231, 0.8693], ["O", 0.012, 0.4893, 0.9036], ["Pr", 0.0067, 0.9764, 0.7936], ["Pr", 0.7362, 0.9747, 0.9346], ["O", 0.6453, 0.653, 0.7079], ["N", 0.1626, 0.5436, 0.8056], ["O", 0.3493, 0.7055, 0.627], ["Pr", 0.6593, 0.304, 0.8207], ["N", 0.5363, 0.2457, 0.772], ["Pr", 0.2545, 0.352, 0.9324], ["N", 0.5315, 0.7386, 0.8104], ["O", 0.5306, 0.4981, 0.9591], ["O", 0.7793, 0.5361, 0.9109], ["O", 0.8351, 0.9225, 0.7511], ["Pr", 0.2564, 0.9519, 0.8403], ["Pr", 0.1456, 0.5654, 0.8606], ["O", 0.0974, 0.2558, 0.7775], ["O", 0.3497, 0.7978, 0.8589], ["Zr", 0.8035, 0.3948, 0.8849], ["Pr", 0.9771, 0.5389, 0.9464], ["O", 0.7776, 0.5458, 0.7633], ["Pr", 0.6243, 0.8526, 0.7258], ["Pr", 0.9845, 0.1568, 0.7338], ["O", 0.4155, 0.8037, 0.7582], ["N", 0.8586, 0.3501, 0.7869], ["Pr", 0.3341, 0.2768, 0.7833], ["Zr", 0.5003, 0.7361, 0.8724], ["Pr", 0.5182, 0.2488, 0.935], ["Zr", 0.708, 0.6463, 0.9372], ["Zr", 0.0123, 0.3237, 0.8049], ["Zr", 0.3788, 0.874, 0.9351], ["Pr", 0.9955, 0.6196, 0.7913], ["Pr", 0.8393, 0.4142, 0.6532], ["Pr", 0.5515, 0.0474, 0.8759], ["O", 0.3692, 0.0147, 0.9102], ["Pr", 0.0866, 0.7933, 0.6554], ["N", 0.178, 0.7846, 0.9561], ["Pr", 0.6496, 0.6187, 0.7927], ["O", 0.0374, 0.3257, 0.8474], ["O", 0.0269, 0.9826, 0.6307], ["O", 0.1301, 0.2956, 0.6281], ["O", 0.661, 0.8404, 0.6304], ["O", 0.9692, 0.0168, 0.9596], ["O", 0.8459, 0.6331, 0.6667], ["O", 0.9168, 0.2793, 0.6831], ["N", 0.0844, 0.8448, 0.7012], ["O", 0.4186, 0.5224, 0.7668], ["O", 0.0421, 0.6022, 0.7419], ["Pr", 0.2709, 0.2104, 0.6522], ["O", 0.8576, 0.7575, 0.8146], ["O", 0.6685, 0.7887, 0.9624], ["O", 0.0193, 0.5447, 0.6246], ["N", 0.5404, 0.0091, 0.9585], ["O", 0.8572, 0.6687, 0.9626], ["O", 0.0687, 0.109, 0.6938], ["O", 0.0764, 0.8879, 0.8717], ["O", 0.2247, 0.1353, 0.8206], ["O", 0.1372, 0.42, 0.9661], ["Zr", 0.6622, 0.952, 0.8177], ["O", 0.8813, 0.0824, 0.8153], ["Pr", 0.5334, 0.1269, 0.6986], ["Pr", 0.848, 0.7121, 0.8658], ["N", 0.3581, 0.0027, 0.7323], ["O", 0.1631, 0.4065, 0.7183], ["O", 0.4388, 0.3669, 0.9089], ["N", 0.8811, 0.5073, 0.8493], ["Pr", 0.8876, 0.087, 0.656], ["Pr", 0.107, 0.9769, 0.9272], ["Pr", 0.2129, 0.5075, 0.6543], ["O", 0.7859, 0.1908, 0.8938], ["O", 0.3732, 0.2209, 0.698], ["O", 0.1486, 0.0879, 0.7519], ["N", 0.3707, 0.9349, 0.6711], ["Pr", 0.633, 0.6271, 0.6549], ["O", 0.1475, 0.8569, 0.8008], ["Zr", 0.4842, 0.8464, 0.6594], ["N", 0.2985, 0.1764, 0.9557], ["Zr", 0.4839, 0.0346, 0.7672], ["Zr", 0.3591, 0.6474, 0.7867], ["Zr", 0.2048, 0.0423, 0.7158], ["N", 0.5089, 0.8255, 0.9108], ["N", 0.5962, 0.2772, 0.8698], ["O", 0.6064, 0.6258, 0.8674], ["O", 0.8127, 0.8193, 0.9124]]}, "structure_after_r2scan": {"lattice_angstrom": [[9.567, 5.524, 0.0], [-9.567, 5.524, 0.0], [0.0, 0.0, 47.72]], "sites_fractional": [["Ga", 0.0052, 0.5037, 0.5879], ["Ga", 0.1623, 0.8273, 0.5806], ["Ga", 0.0038, 0.9981, 0.5929], ["Ga", 0.163, 0.3266, 0.5908], ["Ga", 0.3417, 0.6725, 0.5896], ["Ga", 0.338, 0.1673, 0.5875], ["Ga", 0.5163, 0.4992, 0.5892], ["Ga", 0.6713, 0.8414, 0.5914], ["Ga", 0.4996, 0.0061, 0.5827], ["Ga", 0.6622, 0.3517, 0.5889], ["Ga", 0.8131, 0.6446, 0.589], ["Ga", 0.8326, 0.179, 0.5902], ["N", 0.1748, 0.6674, 0.5736], ["N", 0.3288, 0.9956, 0.573], ["N", 0.1663, 0.1622, 0.5758], ["N", 0.3385, 0.4995, 0.5782], ["N", 0.5057, 0.8407, 0.5752], ["N", 0.495, 0.3316, 0.5718], ["N", 0.6668, 0.6776, 0.5741], ["N", 0.8386, 0.0088, 0.5777], ["N", 0.6637, 0.1769, 0.5757], ["N", 0.84, 0.4986, 0.5728], ["N", 0.9908, 0.8238, 0.577], ["N", 0.0037, 0.3362, 0.575], ["Ga", 0.1675, 0.6644, 0.5328], ["Ga", 0.3335, 0.0013, 0.5319], ["Ga", 0.1661, 0.1663, 0.5348], ["Ga", 0.3343, 0.4985, 0.5355], ["Ga", 0.5014, 0.8328, 0.5337], ["Ga", 0.4999, 0.3338, 0.5325], ["Ga", 0.6661, 0.6682, 0.5338], ["Ga", 0.8342, 0.0013, 0.5357], ["Ga", 0.6686, 0.1705, 0.5338], ["Ga", 0.8342, 0.4998, 0.5331], ["Ga", 0.9954, 0.8322, 0.534], ["Ga", 0.0008, 0.3335, 0.5343], ["N", 0.0, 0.5, 0.5201], ["N", 0.1667, 0.8333, 0.5201], ["N", 0.0, 0.0, 0.5201], ["N", 0.1667, 0.3333, 0.5201], ["N", 0.3333, 0.6667, 0.5201], ["N", 0.3333, 0.1667, 0.5201], ["N", 0.5, 0.5, 0.5201], ["N", 0.6667, 0.8333, 0.5201], ["N", 0.5, 0.0, 0.5201], ["N", 0.6667, 0.3333, 0.5201], ["N", 0.8333, 0.6667, 0.5201], ["N", 0.8333, 0.1667, 0.5201], ["Ga", 0.0, 0.5, 0.4791], ["Ga", 0.1667, 0.8333, 0.4791], ["Ga", 0.0, 0.0, 0.4791], ["Ga", 0.1667, 0.3333, 0.4791], ["Ga", 0.3333, 0.6667, 0.4791], ["Ga", 0.3333, 0.1667, 0.4791], ["Ga", 0.5, 0.5, 0.4791], ["Ga", 0.6667, 0.8333, 0.4791], ["Ga", 0.5, 0.0, 0.4791], ["Ga", 0.6667, 0.3333, 0.4791], ["Ga", 0.8333, 0.6667, 0.4791], ["Ga", 0.8333, 0.1667, 0.4791], ["N", 0.1667, 0.6667, 0.4657], ["N", 0.3333, 1.0, 0.4657], ["N", 0.1667, 0.1667, 0.4657], ["N", 0.3333, 0.5, 0.4657], ["N", 0.5, 0.8333, 0.4657], ["N", 0.5, 0.3333, 0.4657], ["N", 0.6667, 0.6667, 0.4657], ["N", 0.8333, 1.0, 0.4657], ["N", 0.6667, 0.1667, 0.4657], ["N", 0.8333, 0.5, 0.4657], ["N", 0.0, 0.8333, 0.4657], ["N", 1.0, 0.3333, 0.4657], ["Ga", 0.1667, 0.6667, 0.4247], ["Ga", 0.3333, 1.0, 0.4247], ["Ga", 0.1667, 0.1667, 0.4247], ["Ga", 0.3333, 0.5, 0.4247], ["Ga", 0.5, 0.8333, 0.4247], ["Ga", 0.5, 0.3333, 0.4247], ["Ga", 0.6667, 0.6667, 0.4247], ["Ga", 0.8333, 1.0, 0.4247], ["Ga", 0.6667, 0.1667, 0.4247], ["Ga", 0.8333, 0.5, 0.4247], ["Ga", 0.0, 0.8333, 0.4247], ["Ga", 1.0, 0.3333, 0.4247], ["N", 0.0, 0.5, 0.4113], ["N", 0.1667, 0.8333, 0.4113], ["N", 0.0, 0.0, 0.4113], ["N", 0.1667, 0.3333, 0.4113], ["N", 0.3333, 0.6667, 0.4113], ["N", 0.3333, 0.1667, 0.4113], ["N", 0.5, 0.5, 0.4113], ["N", 0.6667, 0.8333, 0.4113], ["N", 0.5, 0.0, 0.4113], ["N", 0.6667, 0.3333, 0.4113], ["N", 0.8333, 0.6667, 0.4113], ["N", 0.8333, 0.1667, 0.4113], ["Ga", 0.0, 0.5, 0.3703], ["Ga", 0.1667, 0.8333, 0.3703], ["Ga", 0.0, 0.0, 0.3703], ["Ga", 0.1667, 0.3333, 0.3703], ["Ga", 0.3333, 0.6667, 0.3703], ["Ga", 0.3333, 0.1667, 0.3703], ["Ga", 0.5, 0.5, 0.3703], ["Ga", 0.6667, 0.8333, 0.3703], ["Ga", 0.5, 0.0, 0.3703], ["Ga", 0.6667, 0.3333, 0.3703], ["Ga", 0.8333, 0.6667, 0.3703], ["Ga", 0.8333, 0.1667, 0.3703], ["N", 0.1667, 0.6667, 0.3568], ["N", 0.3333, 1.0, 0.3568], ["N", 0.1667, 0.1667, 0.3568], ["N", 0.3333, 0.5, 0.3568], ["N", 0.5, 0.8333, 0.3568], ["N", 0.5, 0.3333, 0.3568], ["N", 0.6667, 0.6667, 0.3568], ["N", 0.8333, 1.0, 0.3568], ["N", 0.6667, 0.1667, 0.3568], ["N", 0.8333, 0.5, 0.3568], ["N", 0.0, 0.8333, 0.3568], ["N", 1.0, 0.3333, 0.3568], ["H", 0.3333, 1.0, 0.3355], ["H", 0.1667, 0.1667, 0.3355], ["H", 0.3333, 0.5, 0.3355], ["H", 0.5, 0.8333, 0.3355], ["H", 0.6667, 0.6667, 0.3355], ["H", 0.6667, 0.1667, 0.3355], ["H", 0.8333, 0.5, 0.3355], ["H", 0.0, 0.8333, 0.3355], ["H", 1.0, 0.3333, 0.3355], ["Ga", 0.0128, 0.4909, 0.0031], ["Ga", 0.1669, 0.8317, 0.9941], ["Ga", 0.9963, 0.0102, 0.9966], ["Ga", 0.1567, 0.3433, 0.0008], ["Ga", 0.333, 0.6656, 0.005], ["Ga", 0.3209, 0.1636, 0.9953], ["Ga", 0.5057, 0.4959, 0.9969], ["Ga", 0.6606, 0.8205, 0.9991], ["Ga", 0.4976, 0.0031, 0.9965], ["Ga", 0.6758, 0.3363, 0.9977], ["Ga", 0.8395, 0.6728, 0.9991], ["Ga", 0.8229, 0.1568, 0.0081], ["N", 0.168, 0.6668, 0.0142], ["N", 0.3288, 0.9983, 0.0114], ["N", 0.1608, 0.1752, 0.0126], ["N", 0.3382, 0.4999, 0.0126], ["N", 0.4996, 0.8337, 0.0126], ["N", 0.5021, 0.3289, 0.0112], ["N", 0.6684, 0.6601, 0.0135], ["N", 0.8234, 0.9903, 0.0139], ["N", 0.6615, 0.1659, 0.014], ["N", 0.8468, 0.5052, 0.0119], ["N", 0.005, 0.8428, 0.011], ["N", 0.9879, 0.3204, 0.0176], ["Ga", 0.1666, 0.6688, 0.0551], ["Ga", 0.3322, 0.0, 0.0522], ["Ga", 0.1662, 0.1667, 0.0532], ["Ga", 0.3352, 0.4989, 0.0543], ["Ga", 0.5017, 0.8356, 0.0541], ["Ga", 0.4991, 0.3315, 0.0525], ["Ga", 0.6666, 0.665, 0.0539], ["Ga", 0.8332, 0.9967, 0.0549], ["Ga", 0.6635, 0.1668, 0.0548], ["Ga", 0.8337, 0.5009, 0.0536], ["Ga", 0.0021, 0.8355, 0.0525], ["Ga", 1.0, 0.3326, 0.0574], ["N", 0.0, 0.5, 0.0678], ["N", 0.1667, 0.8333, 0.0678], ["N", 0.0, 0.0, 0.0678], ["N", 0.1667, 0.3333, 0.0678], ["N", 0.3333, 0.6667, 0.0678], ["N", 0.3333, 0.1667, 0.0678], ["N", 0.5, 0.5, 0.0678], ["N", 0.6667, 0.8333, 0.0678], ["N", 0.5, 0.0, 0.0678], ["N", 0.6667, 0.3333, 0.0678], ["N", 0.8333, 0.6667, 0.0678], ["N", 0.8333, 0.1667, 0.0678], ["Ga", 0.0, 0.5, 0.1088], ["Ga", 0.1667, 0.8333, 0.1088], ["Ga", 0.0, 0.0, 0.1088], ["Ga", 0.1667, 0.3333, 0.1088], ["Ga", 0.3333, 0.6667, 0.1088], ["Ga", 0.3333, 0.1667, 0.1088], ["Ga", 0.5, 0.5, 0.1088], ["Ga", 0.6667, 0.8333, 0.1088], ["Ga", 0.5, 0.0, 0.1088], ["Ga", 0.6667, 0.3333, 0.1088], ["Ga", 0.8333, 0.6667, 0.1088], ["Ga", 0.8333, 0.1667, 0.1088], ["N", 0.1667, 0.6667, 0.1223], ["N", 0.3333, 1.0, 0.1223], ["N", 0.1667, 0.1667, 0.1223], ["N", 0.3333, 0.5, 0.1223], ["N", 0.5, 0.8333, 0.1223], ["N", 0.5, 0.3333, 0.1223], ["N", 0.6667, 0.6667, 0.1223], ["N", 0.8333, 1.0, 0.1223], ["N", 0.6667, 0.1667, 0.1223], ["N", 0.8333, 0.5, 0.1223], ["N", 0.0, 0.8333, 0.1223], ["N", 1.0, 0.3333, 0.1223], ["Ga", 0.1667, 0.6667, 0.1633], ["Ga", 0.3333, 1.0, 0.1633], ["Ga", 0.1667, 0.1667, 0.1633], ["Ga", 0.3333, 0.5, 0.1633], ["Ga", 0.5, 0.8333, 0.1633], ["Ga", 0.5, 0.3333, 0.1633], ["Ga", 0.6667, 0.6667, 0.1633], ["Ga", 0.8333, 1.0, 0.1633], ["Ga", 0.6667, 0.1667, 0.1633], ["Ga", 0.8333, 0.5, 0.1633], ["Ga", 0.0, 0.8333, 0.1633], ["Ga", 1.0, 0.3333, 0.1633], ["N", 0.0, 0.5, 0.1767], ["N", 0.1667, 0.8333, 0.1767], ["N", 0.0, 0.0, 0.1767], ["N", 0.1667, 0.3333, 0.1767], ["N", 0.3333, 0.6667, 0.1767], ["N", 0.3333, 0.1667, 0.1767], ["N", 0.5, 0.5, 0.1767], ["N", 0.6667, 0.8333, 0.1767], ["N", 0.5, 0.0, 0.1767], ["N", 0.6667, 0.3333, 0.1767], ["N", 0.8333, 0.6667, 0.1767], ["N", 0.8333, 0.1667, 0.1767], ["Ga", 0.0, 0.5, 0.2177], ["Ga", 0.1667, 0.8333, 0.2177], ["Ga", 0.0, 0.0, 0.2177], ["Ga", 0.1667, 0.3333, 0.2177], ["Ga", 0.3333, 0.6667, 0.2177], ["Ga", 0.3333, 0.1667, 0.2177], ["Ga", 0.5, 0.5, 0.2177], ["Ga", 0.6667, 0.8333, 0.2177], ["Ga", 0.5, 0.0, 0.2177], ["Ga", 0.6667, 0.3333, 0.2177], ["Ga", 0.8333, 0.6667, 0.2177], ["Ga", 0.8333, 0.1667, 0.2177], ["N", 0.1667, 0.6667, 0.2311], ["N", 0.3333, 1.0, 0.2311], ["N", 0.1667, 0.1667, 0.2311], ["N", 0.3333, 0.5, 0.2311], ["N", 0.5, 0.8333, 0.2311], ["N", 0.5, 0.3333, 0.2311], ["N", 0.6667, 0.6667, 0.2311], ["N", 0.8333, 1.0, 0.2311], ["N", 0.6667, 0.1667, 0.2311], ["N", 0.8333, 0.5, 0.2311], ["N", 0.0, 0.8333, 0.2311], ["N", 1.0, 0.3333, 0.2311], ["H", 0.3333, 1.0, 0.2525], ["H", 0.1667, 0.1667, 0.2525], ["H", 0.3333, 0.5, 0.2525], ["H", 0.5, 0.8333, 0.2525], ["H", 0.6667, 0.6667, 0.2525], ["H", 0.6667, 0.1667, 0.2525], ["H", 0.8333, 0.5, 0.2525], ["H", 0.0, 0.8333, 0.2525], ["H", 1.0, 0.3333, 0.2525], ["N", 0.074, 0.584, 0.6821], ["N", 0.5568, 0.0407, 0.815], ["Pr", 0.4078, 0.4702, 0.7117], ["Pr", 0.8647, 0.6607, 0.7171], ["O", 0.3079, 0.529, 0.8708], ["Pr", 0.4248, 0.3971, 0.8647], ["O", 0.7237, 0.3516, 0.9608], ["O", 0.672, 0.9788, 0.6832], ["N", 0.6671, 0.1161, 0.743], ["N", 0.4217, 0.7046, 0.6907], ["O", 0.7869, 0.4055, 0.7114], ["Zr", 0.009, 0.4502, 0.7126], ["O", 0.5155, 0.4157, 0.8177], ["N", 0.4055, 0.4543, 0.6626], ["Pr", 0.2638, 0.7678, 0.7168], ["O", 0.0657, 0.1475, 0.9053], ["O", 0.8136, 0.2094, 0.6273], ["N", 0.6703, 0.5004, 0.6155], ["O", 0.3895, 0.1616, 0.6228], ["N", 0.6684, 0.9195, 0.8618], ["Zr", 0.7262, 0.3342, 0.7542], ["Pr", 0.9107, 0.126, 0.8704], ["O", 0.9932, 0.4922, 0.9015], ["Pr", 0.9939, 0.9856, 0.7947], ["Pr", 0.7132, 0.9787, 0.9327], ["O", 0.6492, 0.6554, 0.7082], ["N", 0.152, 0.5381, 0.8059], ["O", 0.3538, 0.7044, 0.6275], ["Pr", 0.6499, 0.3006, 0.8207], ["N", 0.535, 0.2435, 0.7726], ["Pr", 0.2117, 0.3132, 0.9359], ["N", 0.5028, 0.7138, 0.8145], ["O", 0.5212, 0.496, 0.9585], ["O", 0.7585, 0.53, 0.911], ["O", 0.8403, 0.9291, 0.7507], ["Pr", 0.2228, 0.952, 0.8467], ["Pr", 0.1294, 0.5698, 0.8594], ["O", 0.0854, 0.2468, 0.7784], ["O", 0.3285, 0.8039, 0.8609], ["Zr", 0.7875, 0.4018, 0.883], ["Pr", 0.9483, 0.5412, 0.9441], ["O", 0.7793, 0.5534, 0.7636], ["Pr", 0.629, 0.8557, 0.7258], ["Pr", 0.9924, 0.159, 0.7332], ["O", 0.4281, 0.8018, 0.758], ["N", 0.8514, 0.3539, 0.7874], ["Pr", 0.3298, 0.2733, 0.785], ["Zr", 0.4777, 0.7285, 0.8749], ["Pr", 0.4992, 0.2455, 0.9327], ["Zr", 0.6826, 0.6472, 0.9339], ["Zr", 0.9954, 0.3172, 0.8058], ["Zr", 0.3602, 0.8803, 0.9343], ["Pr", 0.9931, 0.6145, 0.7904], ["Pr", 0.8474, 0.4208, 0.6555], ["Pr", 0.5379, 0.0421, 0.8739], ["O", 0.3572, 0.0179, 0.9077], ["Pr", 0.0953, 0.7996, 0.6577], ["N", 0.1611, 0.7805, 0.9559], ["Pr", 0.6375, 0.6124, 0.7921], ["O", 0.9827, 0.3302, 0.8483], ["O", 0.0224, 0.985, 0.631], ["O", 0.1328, 0.2978, 0.629], ["O", 0.6647, 0.8412, 0.6304], ["O", 0.963, 0.0459, 0.9608], ["O", 0.8482, 0.6356, 0.6669], ["O", 0.9208, 0.279, 0.6845], ["N", 0.0877, 0.8477, 0.7031], ["O", 0.4154, 0.5147, 0.767], ["O", 0.0487, 0.6045, 0.7424], ["Pr", 0.272, 0.2135, 0.6547], ["O", 0.7959, 0.8032, 0.8179], ["O", 0.6541, 0.7882, 0.9615], ["O", 0.0261, 0.5447, 0.6253], ["N", 0.5256, 0.0124, 0.9579], ["O", 0.8419, 0.6769, 0.96], ["O", 0.0812, 0.1146, 0.6925], ["O", 0.0468, 0.8806, 0.8777], ["O", 0.2183, 0.1411, 0.8235], ["O", 0.1115, 0.4377, 0.9713], ["Zr", 0.6625, 0.9256, 0.8205], ["O", 0.8789, 0.0891, 0.8182], ["Pr", 0.5365, 0.127, 0.7], ["Pr", 0.8204, 0.7243, 0.8644], ["N", 0.3648, 0.0009, 0.7337], ["O", 0.1711, 0.4153, 0.7174], ["O", 0.3905, 0.3433, 0.9094], ["N", 0.8508, 0.5238, 0.8481], ["Pr", 0.891, 0.0909, 0.6563], ["Pr", 0.0616, 0.9529, 0.9268], ["Pr", 0.2191, 0.5113, 0.6558], ["O", 0.7617, 0.1801, 0.8963], ["O", 0.3816, 0.2259, 0.6998], ["O", 0.154, 0.0894, 0.7531], ["N", 0.3698, 0.9312, 0.6714], ["Pr", 0.638, 0.6328, 0.6557], ["O", 0.085, 0.8382, 0.8105], ["Zr", 0.4869, 0.8461, 0.6601], ["N", 0.2834, 0.1633, 0.9572], ["Zr", 0.4993, 0.0351, 0.7687], ["Zr", 0.351, 0.6392, 0.7871], ["Zr", 0.2139, 0.0439, 0.7177], ["N", 0.4857, 0.8231, 0.9121], ["N", 0.5787, 0.2743, 0.8702], ["O", 0.5868, 0.6217, 0.8828], ["O", 0.8106, 0.8315, 0.9134]]}, "definitions": "The barrier for holes is the channel's valence edge less the insulator's, and that for electrons is the insulator's conduction edge less the channel's. By our own rule, the glass's valence edge passes over one filled level for every 20 anions, which in oxides usually puts it 0.2 to 0.7 eV under the highest, and with nitrogen can put it further. Its conduction edge passes over up to as many empty levels that are spread over fewer than ten atoms.", "run_times": ["r²SCAN and HSE06 on the channel's crystal in our DFT code (4 atoms): 11 s on 16 vCPUs (Intel Xeon).", "melt, quench and vibrations of the glass with PET-MAD, 6 runs (97 atoms): 1,571 to 1,630 s each on 4 vCPUs (AMD EPYC).", "r²SCAN relaxation of the glass in our DFT code, 6 runs (97 atoms): 340 to 2,204 s each on 16 vCPUs (AMD EPYC, Intel Xeon).", "levels of the glass in our DFT code, once with HSE06 and twice with dielectric-dependent PBE0, 6 runs (97 atoms): 282 to 773 s each on 16 vCPUs (AMD EPYC, Intel Xeon).", "melt and quench of the insulator on the channel with PET-MAD, 10 runs (273 atoms): 1,049 to 1,931 s each on 16 vCPUs (AMD EPYC).", "r²SCAN relaxation of the stack in our DFT code, 10 runs (363 atoms): 423 to 1,764 s each on 16 vCPUs (AMD EPYC, Intel Xeon)."]}